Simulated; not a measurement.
{"material": "amorphous Sb₂₅As₂₃Ge₁₂Se₄₀", "family": "selector and phase-change alloys", "design": {"base": "Se", "second": "Ge", "second_percent": 12, "third": "Sb", "third_percent": 25, "fourth": "As", "fourth_percent": 23}, "nominal_atomic_percent": {"As": 23.0, "Ge": 12.0, "Sb": 25.0, "Se": 40.0}, "method": "One cell of this glass, which learned potentials quenched from the melt and DFT then relaxed. One cell's values scatter about the glass's. The melts were cooled under a load, which was chosen to bring six trial glasses near their measured densities. So fast a quench leaves more disorder than a real glass has, and the composition may really crystallise or unmix. VASP then calculated the cells in r²SCAN+rVV10 at one k-point, without spin. A cell counts as relaxed if no force is over 0.15 eV/Å. A learned potential proposes how the ions follow a strain or a field, and directions in which it slides are pinned. That can leave one cell's modulus a fifth too high. The moduli are Voigt's averages, an upper bound. Neighbours are counted within 0.4 Å of the sum of their covalent radii but not across four-membered rings, and their means are over the atoms. The mean bond length averages each kind of bond's median. The formation energy is from the elements' crystals and molecules, whose runs had their own cutoff and k-meshes, with no correction. The electrons' responses are plain r²SCAN's. The spectrum is of independent electrons on a finer mesh, with the empty bands raised by HSE06's shift. Tauc's line is fitted where α is 100,000 to 400,000 per cm. The index is at 1550 nm, from that spectrum alone. The index leaves out the defects' absorption, below the Tauc gap or under 0.25 eV in r²SCAN. A nearly gapless cell's index can be a fifth from the others'.", "check_against_measurements": {"summary": "Against measurements on chalcogenide films and glasses, this method's mean error, and its root-mean-square error in a change, were: density 3% low and 4% (32 cases, and 1 with no value); Young's modulus 14% low and 20% (32 cases); index 7% high and 11% (18 cases); dielectric constant κ 4% high and 24% (8 cases, and 2 with no value); Tauc gap 22% low and 29% (27 cases). Over amorphous materials of all sorts, they were 1% high and 2% for 50 bond lengths, and 1% high and 13% for 53 coordination numbers. Between like materials the Tauc gap did no better than predicting no change. There were too few cases to judge dielectric constant κ. No formation energy or thermal conductivity was compared.", "properties": {"density": {"bar": "met", "least_change_taken_as_resolved": "10%"}, "Young's modulus": {"bar": "missed, with an error in a change of 20%, against a bar of 13% and 44% for predicting no change", "least_change_taken_as_resolved": "22%"}, "refractive index": {"bar": "missed, with an error in a change of 11%, against a bar of 3.5% and 22% for predicting no change", "least_change_taken_as_resolved": "13%"}, "mean bond length": {"bar": "missed, with an error in a change of 2.7% among films, against a bar of 2% and 22% for predicting no change", "least_change_taken_as_resolved": "4%"}, "mean coordination number": {"bar": "missed, with an error in a change of 13% (15% among films), against a bar of 10% and 69% for predicting no change", "least_change_taken_as_resolved": "17%"}}, "failed": {"Tauc gap, between like materials": "an error in a change of 29%, against a bar of 9% and 24% for predicting no change"}}, "atoms_in_the_cell": {"As": 23, "Ge": 12, "Sb": 25, "Se": 40}, "density_g_per_cm3": 5.024, "youngs_modulus_gpa": 20.731, "mean_coordination": 2.78, "mean_bond_length_angstrom": 2.569, "formation_energy_ev_per_atom": -0.069, "bulk_modulus_gpa": 16.692, "shear_modulus_gpa": 8.017, "failures": [], "structure_from_the_learned_potential": {"cubic_cell_side_angstrom": 14.247, "positions_angstrom": {"As": [[0.619, 7.197, 11.736], [6.235, 14.2, 12.668], [7.482, 13.246, 4.263], [0.842, 6.526, 14.116], [4.834, 4.44, 9.383], [8.242, 3.076, 12.592], [1.474, 4.154, 13.752], [12.586, 9.589, 12.163], [8.607, 0.736, 13.182], [10.424, 4.305, 12.778], [12.383, 7.259, 11.557], [7.961, 8.39, 12.216], [6.595, 5.266, 0.732], [12.862, 13.29, 11.828], [12.175, 2.549, 12.465], [8.507, 12.492, 6.353], [12.213, 12.317, 14.016], [13.361, 3.467, 10.502], [4.064, 7.918, 13.084], [10.622, 10.612, 13.098], [2.234, 7.913, 6.403], [12.773, 5.93, 0.635], [4.83, 9.907, 0.186]], "Ge": [[2.574, 0.541, 2.05], [9.812, 6.678, 3.04], [13.399, 3.604, 0.076], [3.983, 4.888, 6.019], [13.763, 8.959, 2.977], [0.962, 5.095, 10.548], [9.364, 6.957, 6.136], [8.438, 9.724, 1.889], [6.826, 10.404, 13.078], [0.819, 11.168, 5.021], [5.964, 1.632, 1.584], [6.235, 6.786, 13.062]], "Sb": [[13.693, 11.223, 10.333], [3.093, 0.956, 10.34], [7.356, 10.076, 6.314], [6.098, 4.69, 4.299], [12.185, 3.78, 3.656], [8.403, 3.147, 9.918], [3.07, 10.809, 3.571], [0.664, 2.968, 6.596], [7.057, 13.687, 8.243], [4.52, 6.101, 2.278], [14.047, 1.374, 8.855], [0.295, 0.452, 5.051], [12.19, 5.158, 8.592], [0.528, 12.736, 7.139], [10.317, 12.622, 11.27], [14.009, 10.346, 0.098], [3.084, 12.648, 13.504], [6.616, 8.198, 9.835], [8.254, 1.517, 4.594], [11.343, 1.478, 7.607], [3.383, 11.855, 7.771], [5.009, 3.311, 14.03], [9.692, 12.954, 2.793], [11.289, 12.951, 6.702], [2.867, 3.665, 1.747]], "Se": [[4.249, 8.794, 10.877], [4.022, 9.232, 5.489], [2.721, 0.019, 4.411], [5.449, 2.138, 3.887], [13.798, 5.626, 2.779], [8.353, 1.244, 1.318], [9.273, 8.853, 7.566], [3.148, 4.335, 11.135], [9.976, 4.418, 2.36], [0.134, 8.889, 5.614], [6.732, 12.134, 11.446], [1.493, 10.758, 12.439], [9.045, 4.94, 7.125], [12.088, 7.694, 9.213], [0.691, 5.594, 8.286], [4.822, 13.814, 6.886], [13.319, 11.411, 3.462], [8.159, 11.603, 0.45], [7.631, 1.774, 7.075], [11.136, 11.347, 9.125], [9.719, 10.441, 3.747], [7.834, 7.325, 4.259], [10.281, 1.309, 9.958], [1.948, 8.895, 2.295], [9.818, 7.948, 1.017], [6.463, 5.526, 10.922], [6.221, 10.687, 8.582], [4.846, 13.783, 1.624], [6.107, 8.995, 2.065], [5.75, 1.311, 10.746], [3.045, 12.629, 10.226], [2.166, 6.0, 4.92], [11.37, 7.078, 4.793], [2.19, 0.815, 12.75], [10.932, 0.377, 4.455], [10.008, 5.144, 10.524], [3.242, 2.813, 6.97], [1.494, 12.599, 1.281], [4.524, 6.307, 7.914], [12.93, 2.064, 1.843]]}}, "structure_relaxed_by_dft": {"cubic_cell_side_angstrom": 14.273, "positions_angstrom": {"As": [[0.589, 7.129, 11.615], [6.401, 13.887, 12.675], [7.423, 13.472, 4.245], [0.771, 6.629, 14.049], [4.215, 3.845, 8.917], [8.191, 2.943, 12.703], [1.57, 4.308, 13.767], [12.785, 9.551, 12.283], [8.689, 0.605, 13.221], [10.371, 4.121, 13.077], [12.367, 7.262, 11.534], [8.154, 8.289, 12.21], [6.765, 5.316, 0.876], [13.265, 13.294, 11.686], [12.248, 2.464, 12.548], [8.431, 12.638, 6.323], [12.389, 12.518, 13.88], [12.934, 3.567, 10.479], [4.244, 7.879, 13.262], [10.827, 10.772, 12.992], [2.132, 8.013, 6.474], [12.749, 5.907, 0.593], [5.008, 9.969, 0.118]], "Ge": [[2.272, 0.921, 1.853], [10.519, 6.917, 2.973], [13.536, 3.618, 0.054], [3.803, 4.975, 5.889], [13.743, 9.051, 3.082], [0.644, 4.997, 10.446], [9.437, 7.086, 6.172], [8.527, 9.744, 1.819], [7.053, 10.351, 13.022], [0.833, 11.391, 5.023], [5.969, 1.724, 1.446], [6.467, 6.775, 13.194]], "Sb": [[14.081, 11.033, 10.473], [3.272, 0.541, 10.294], [7.388, 10.229, 5.961], [6.077, 4.869, 4.407], [12.333, 3.767, 3.645], [8.326, 3.364, 10.059], [3.072, 10.929, 3.538], [0.324, 3.123, 6.751], [6.621, 13.574, 8.005], [4.647, 6.254, 2.303], [14.049, 1.555, 9.132], [0.067, 0.668, 5.024], [11.677, 5.43, 8.111], [0.459, 13.029, 7.1], [10.692, 12.698, 11.084], [14.169, 10.601, 0.324], [3.226, 12.643, 13.565], [6.592, 7.746, 10.016], [8.236, 1.667, 4.827], [11.464, 1.336, 7.772], [3.705, 11.139, 7.907], [5.083, 3.542, 14.044], [9.729, 13.121, 2.911], [11.751, 12.783, 6.928], [2.958, 3.858, 1.75]], "Se": [[4.324, 8.709, 11.022], [3.981, 9.253, 5.482], [2.514, 0.516, 4.241], [5.58, 2.326, 3.758], [13.85, 5.717, 2.74], [8.331, 1.153, 1.286], [9.285, 9.146, 7.356], [2.788, 3.911, 10.819], [10.227, 4.471, 2.365], [0.097, 9.135, 5.683], [7.052, 11.997, 11.288], [1.629, 10.643, 12.634], [8.885, 5.278, 7.558], [11.894, 7.799, 9.242], [0.468, 5.728, 8.229], [4.38, 13.297, 6.648], [13.324, 11.542, 3.457], [8.274, 11.643, 0.388], [7.105, 1.752, 7.174], [11.515, 11.192, 9.113], [9.624, 10.504, 3.792], [8.254, 7.245, 4.123], [10.034, 1.309, 9.94], [1.927, 8.98, 2.346], [9.758, 8.02, 0.812], [6.17, 5.423, 11.207], [6.148, 10.397, 8.393], [4.598, 14.078, 1.646], [6.179, 9.13, 2.111], [5.82, 1.173, 10.946], [3.415, 12.275, 10.372], [2.002, 6.188, 4.889], [11.756, 6.655, 5.738], [2.222, 0.655, 12.661], [10.861, 0.476, 4.596], [9.947, 5.229, 10.975], [3.03, 2.827, 6.904], [1.54, 12.596, 1.345], [4.289, 6.07, 7.984], [13.226, 2.059, 1.84]]}}, "run_times": ["melt and quench on a learned NEP in LAMMPS, and an anneal on PET-MAD-S 1.6, 6 runs (100 atoms): 950 to 1,051 s each on 4 vCPUs (AMD EPYC).", "r²SCAN+rVV10 relaxation in VASP, 6 runs (100 atoms): 681 to 2,418 s each on 16 vCPUs (AMD EPYC, Intel Xeon).", "r²SCAN response to a field in VASP, 3 runs (100 atoms): 1,236 to 1,782 s each on 16 vCPUs (AMD EPYC, Intel Xeon).", "r²SCAN+rVV10 force constants in VASP, 3 runs (100 atoms): 390 to 552 s each on 16 vCPUs (AMD EPYC).", "r²SCAN+rVV10 elastic constants in VASP, 6 runs (100 atoms): 653 to 1,448 s each on 16 vCPUs (AMD EPYC, Intel Xeon).", "HSE06 levels in VASP, 4 runs (100 atoms): 149 to 213 s each on 16 vCPUs (AMD EPYC, Intel Xeon).", "r²SCAN optical spectrum in VASP, 4 runs (100 atoms): 366 to 617 s each on 16 vCPUs (AMD EPYC, Intel Xeon).", "r²SCAN response to a field in VASP, with no result: 4,036 s on 16 vCPUs (AMD EPYC)."]}